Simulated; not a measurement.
{"formula": "BaZnSn", "space_group": "P6_3/mmc", "property": "surface energy and work function", "of": {"face": "(1 0 -1 0)", "termination": "half a plane of Ba, with ZnSn at 1.36 Å beneath it as cut"}, "method": {"name": "r²SCAN on a slab", "program": "dft"}, "notes": ["The cut leaves half of one plane on each side, and a face that ends in a whole plane can have very different values.", "The cut breaks 12.8 Ba–Sn (3.68 Å), 12.8 Ba–Zn (3.68 Å) and 4.3 Zn–Sn (2.71 Å) bonds per nm², for the two new faces together.", "The slab is bare and stoichiometric. A learned potential (PET-OMat) chose its cut and starting positions, from which r²SCAN relaxed it.", "The values leave out spin–orbit coupling."], "caution": "Some of these results are doubtful; see the notes after them.", "structure": {"cell": {"a": 4.692, "c": 9.977}, "sites": [["Ba", "2a", 0, 0, 0], ["Zn", "2c", "1/3", "2/3", 0.25], ["Sn", "2d", "1/3", "2/3", 0.75]], "relaxed_in": "r²SCAN", "starting_structure": "a measured one from the Crystallography Open Database", "slab": {"atoms": 24, "thickness_A": 16.3, "surface_cell": {"a": 4.69, "b": 9.98, "gamma": 90.0}}}, "values": {"surface_energy_J_per_m2": null, "work_function_eV": null}, "ground_state": {"method": "r²SCAN", "program": "dft", "energy_above_hull_meV_per_atom": 0, "magnetic_order": "none"}, "notes_on_the_results": {"notes": ["More than 3.5 Å below the face, neighbouring atoms move 0.5 Å against each other as the slab relaxes, so it may no longer be a piece of this crystal. So its figures are unreliable, and none is given as a value."], "on_the_method": {"known_error": "None applies, since it gives no value."}}, "run_times": {"this_property": ["The learned potential PET-OMat, first guess at the structure, which DFT may not use (6 atoms): 10 s on 4 vCPUs (AMD EPYC).", "The learned potential PET-OMat, screening and relaxations of candidate slabs, 3 runs (at most 112 atoms): from 26 s (1 face) to 4.2 min (13 faces) on 16 vCPUs (AMD EPYC), summing to 5.3 min.", "r²SCAN relaxation in a fixed cell, 4 runs (cell with vacuum): from 38 s (24 atoms, 40 k-points, 5 steps) to 67 s (24 atoms, 32 k-points, 6 steps) on 16 vCPUs (AMD EPYC), summing to 3.3 min.", "r²SCAN single point, 5 runs: from 22 s (12 atoms, 588 k-points) to 81 s (24 atoms, 72 k-points, cell with vacuum) on 16 vCPUs (AMD EPYC), summing to 4.2 min.", "r²SCAN single point, 2 runs (6 atoms): 64 s (1,152 k-points) and 95 s (1,260 k-points) on 4 vCPUs (AMD EPYC).", "Together these used 3.6 vCPU-hours.", "These runs were for 4 cuts of its faces together."]}}